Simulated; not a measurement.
{"formula": "BaSi6N8", "space_group": "Imm2", "property": "orbital make-up of the electronic states", "method": {"name": "r²SCAN, with Löwdin's projections of the states", "program": "our DFT code", "known_error": "In our tests on 61 crystals, our DFT code and VASP agreed within 0.05 eV on a centre and 1 point on a share nine times in ten, but another choice of orbitals often changes a share by 10 to 60% of itself, and typically moves a centre by 0.1 eV, or by 0.3 for an early metal's d and 0.7 for a metal's p."}, "notes": ["Our DFT code projects the states on free atoms' orbitals, made orthogonal by Löwdin's method, and our own script averages over energy, so counts and shares are approximate.", "A shell's centre is the mean energy of the middle 80% of its filled states, over all its element's atoms, and its marks are the means around their 10% and 90% points. Its count includes its share of the bonds, so a formally empty shell has one too.", "What a shell has below the lowest energy that is counted, as in the 2s bands of N, O and F, is left out, so its count can be short.", "Energies are from the valence-band top, and states are counted down to −12 eV, or −17 for Ba 5p. A shell may have gaps between its marks, so its centre is a mean and needn't be a level. Weight in a distant band can pull a mark far out, and the centre too.", "The shares of the highest filled and the lowest empty state are means over any states that are degenerate with them. Those within 0.3 eV can differ, since a flatter band nearby can outweigh that state.", "The rest of the states lies in shells that aren't named, such as most elements' outer s, or in no orbital, as between the atoms. Most metals' empty p shells aren't projected on, so their neighbours' counts and shares take in part of that weight.", "The empty d shell of Ba is projected on for the shares, and not for the counts.", "The d shell of Ba is wide enough to take in part of the neighbours' states, so its weight in the filled states can be too high.", "These states are calculated without spin–orbit coupling, which would split Ba 5p.", "The remaining notes are on the crystal's structure and ground state.", "The gap in r²SCAN is typically 20 to 30% too narrow, by our tests."], "values": {"filled_shells": {"Ba 5p": {"electrons_per_atom": 6.0, "centre_eV": -11.57, "lower_mark_eV": -11.8, "upper_mark_eV": -10.8}, "Si 3p": {"electrons_per_atom": 1.3, "centre_eV": -4.83, "lower_mark_eV": -7.9, "upper_mark_eV": -1.6}, "N 2p": {"electrons_per_atom": 4.6, "centre_eV": -3.68, "lower_mark_eV": -7.8, "upper_mark_eV": -0.8}}, "shares_within_0.3_eV_of_the_valence_band_top_percent": {"N 2p": 84, "Si 3p": 7, "Ba 5d": 2, "the rest": 8}, "shares_within_0.3_eV_of_the_conduction_band_bottom_percent": {"Si 3p": 46, "N 2p": 15, "Ba 5d": 8, "the rest": 31}, "shares_of_the_highest_filled_state_percent": {"N 2p": 85, "Si 3p": 6, "Ba 5d": 2, "the rest": 7}, "shares_of_the_lowest_empty_state_percent": {"Si 3p": 47, "N 2p": 14, "Ba 5d": 6, "the rest": 33}}, "structure": {"cell": {"a": 7.938, "b": 9.357, "c": 4.841}, "sites": [["Ba", "2a", 0, 0, 0], ["Si", "4d", 0, 0.3715, 0.4835], ["Si", "8e", 0.2011, 0.3391, 0.9884], ["N", "4c", 0.2154, 0, 0.5445], ["N", "4d", 0, 0.3176, 0.1386], ["N", "8e", 0.1794, 0.2982, 0.6371]], "relaxed_in": "r²SCAN", "starting_structure": "a calculated one from the Materials Project"}, "ground_state": {"method": "r²SCAN", "program": "our DFT code", "energy_above_hull_meV_per_atom": 0, "magnetic_order": "none"}, "notes_on_the_results": {"notes": ["The highest energy at which Ba 5p holds most of the states is −11.28 eV, and the next band begins 1.45 eV above that."]}, "run_times": {"this_property": ["Our DFT code, r²SCAN single point with density of states, 2 runs (15 atoms, 6×6×6 k-mesh, 14×14×14 k-mesh for the density of states): 32 s each on 16 vCPUs (AMD EPYC).", "Of these, the runs added for the analysis of the shells used 8.5 vCPU-minutes.", "Of these, the runs added for the analysis of the band edges used 8.5 vCPU-minutes."]}}